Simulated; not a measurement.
{"formula": "NbSbO4", "space_group": "Pna2_1", "property": "permittivity and refractive index", "units": {}, "notes": ["The starting structure is a measured one from the Crystallography Open Database, with 24 atoms in the primitive cell.", "A method without structure_from relaxed the crystal itself. Its time sums all of its runs on this crystal, with any search of magnetic orders. A method with structure_from starts from that ground state, whose runs its time leaves out, and so does one with relaxed_again_from, which then relaxes the crystal by its own method. Runs on elements and free atoms, which many crystals share, are mostly left out too. Machines differ, so like runs' times can differ severalfold. K-points are counted before symmetry."], "notes_on_several_methods": [{"methods": ["B3LYP", "HSE06", "HSE06+D3", "HSEsol", "PBE0", "r²SCAN0", "r²SCANh"], "note": "The force constants come from a coarser k-mesh than usual, and are corrected by the change that r²SCAN shows between the two."}, {"methods": ["B3LYP", "HSE06", "HSE06+D3", "HSEsol", "PBE0", "r²SCAN0", "r²SCANh"], "note": "Those differ slightly, which adds to the error of any difference between the runs, and can by itself fail a check."}], "caution": "Some of these results are doubtful; see the notes after them.", "calculated": {"the local density approximation": [{"method": "LDA", "program": "our DFT code", "structure_from": "LDA", "calculation": "the dielectric response", "qualified_as": {"refractive index": "of the electrons alone, at long wavelengths", "birefringence": "of the electrons alone, at long wavelengths; in size"}, "values": {"static permittivity": 61.8, "electronic permittivity": 6.52, "refractive index": 2.55, "birefringence": 0.0879}, "details": {"static permittivity": "a mean over directions, with 32.6 along a, 41.2 along b and 112 along c of the calculated Pna2_1 cell", "electronic permittivity": "a mean over directions, with 6.52 along a, 6.3 along b and 6.75 along c of the calculated Pna2_1 cell", "refractive index": "a mean over directions, with 2.55 along a, 2.51 along b and 2.6 along c of the calculated Pna2_1 cell"}, "vCPU_hours": 2.8, "longest_run": "Our DFT code, LDA DFPT Γ-point phonons with their ground state (24 atoms, 210 k-points): 7.4 min on 16 vCPUs (Intel Xeon)"}], "GGAs": [{"method": "BLYP", "program": "our DFT code", "structure_from": "BLYP", "calculation": "the dielectric response", "qualified_as": {"refractive index": "of the electrons alone, at long wavelengths", "birefringence": "of the electrons alone, at long wavelengths; in size"}, "caution": "Some of these results are doubtful; see the notes after them.", "values": {"electronic permittivity": 5.58, "refractive index": 2.36, "birefringence": 0.0519}, "details": {"electronic permittivity": "a mean over directions, with 5.74 along a, 5.5 along b and 5.51 along c of the calculated Pnna cell", "refractive index": "a mean over directions, with 2.4 along a, 2.34 along b and 2.35 along c of the calculated Pnna cell"}, "vCPU_hours": 1.5, "longest_run": "Our DFT code, BLYP DFPT Γ-point phonons, permittivity and Born charges with their ground state (24 atoms, 48 k-points, further k-points of its own for the field's response): 3.1 min on 16 vCPUs (Intel Xeon)", "notes_on_the_results": {"notes": ["The static permittivity is too unsure to count as a result. It rests on a polar vibration so soft, at 27 cm⁻¹, that a small error in the forces would change it by more than a fifth."]}}, {"method": "PBE", "program": "our DFT code", "structure_from": "PBE", "calculation": "the dielectric response", "qualified_as": {"refractive index": "of the electrons alone, at long wavelengths", "birefringence": "of the electrons alone, at long wavelengths; in size"}, "caution": "Some of these results are doubtful; see the notes after them.", "values": {"electronic permittivity": 5.89, "refractive index": 2.43, "birefringence": 0.0403}, "details": {"electronic permittivity": "a mean over directions, with 6 along a, 5.8 along b and 5.88 along c of the calculated Pna2_1 cell", "refractive index": "a mean over directions, with 2.45 along a, 2.41 along b and 2.42 along c of the calculated Pna2_1 cell"}, "vCPU_hours": 3.4, "longest_run": "Our DFT code, PBE DFPT Γ-point phonons, permittivity and Born charges with their ground state (24 atoms, 48 k-points, 192-point k-mesh for the field's response in a reduced basis): 13 min on 16 vCPUs (Intel Xeon)", "notes_on_the_results": {"notes": ["The static permittivity is too unsure to count as a result. A polar vibration, at 20 cm⁻¹, is too near zero to tell whether the crystal would distort, since for such a vibration a real frequency under 23 cm⁻¹ can't be told from an imaginary one."]}}, {"method": "PBEsol", "program": "our DFT code", "structure_from": "PBEsol", "calculation": "the dielectric response", "qualified_as": {"refractive index": "of the electrons alone, at long wavelengths", "birefringence": "of the electrons alone, at long wavelengths; in size"}, "values": {"static permittivity": 68.3, "electronic permittivity": 6.37, "refractive index": 2.52, "birefringence": 0.0662}, "details": {"static permittivity": "a mean over directions, with 30.8 along a, 40.3 along b and 134 along c of the calculated Pna2_1 cell", "electronic permittivity": "a mean over directions, with 6.37 along a, 6.2 along b and 6.53 along c of the calculated Pna2_1 cell", "refractive index": "a mean over directions, with 2.52 along a, 2.49 along b and 2.56 along c of the calculated Pna2_1 cell"}, "vCPU_hours": 2.7, "longest_run": "Our DFT code, PBEsol DFPT Γ-point phonons with their ground state (24 atoms, 192 k-points): 7.8 min on 16 vCPUs (Intel Xeon)"}, {"method": "revPBE", "program": "our DFT code", "structure_from": "revPBE", "calculation": "the dielectric response", "qualified_as": {"refractive index": "of the electrons alone, at long wavelengths", "birefringence": "of the electrons alone, at long wavelengths; in size"}, "caution": "Some of these results are doubtful; see the notes after them.", "values": {"electronic permittivity": 5.61, "refractive index": 2.37, "birefringence": 0.0434}, "details": {"electronic permittivity": "a mean over directions, with 5.74 along a, 5.54 along b and 5.55 along c of the calculated Pnna cell", "refractive index": "a mean over directions, with 2.4 along a, 2.35 along b and 2.36 along c of the calculated Pnna cell"}, "vCPU_hours": 2.1, "longest_run": "Our DFT code, revPBE DFPT Γ-point phonons with their ground state (24 atoms, 168 k-points): 4.9 min on 16 vCPUs (Intel Xeon)", "notes_on_the_results": {"notes": ["The static permittivity is too unsure to count as a result. A polar vibration, at 21 cm⁻¹, is too near zero to tell whether the crystal would distort, since for such a vibration a real frequency under 22 cm⁻¹ can't be told from an imaginary one."]}}, {"method": "RPBE", "program": "our DFT code", "structure_from": "RPBE", "calculation": "the dielectric response", "qualified_as": {"refractive index": "of the electrons alone, at long wavelengths", "birefringence": "of the electrons alone, at long wavelengths; in size"}, "caution": "Some of these results are doubtful; see the notes after them.", "values": {"electronic permittivity": 5.51, "refractive index": 2.35, "birefringence": 0.0453}, "details": {"electronic permittivity": "a mean over directions, with 5.64 along a, 5.43 along b and 5.45 along c of the calculated Pnna cell", "refractive index": "a mean over directions, with 2.38 along a, 2.33 along b and 2.33 along c of the calculated Pnna cell"}, "vCPU_hours": 1.9, "longest_run": "Our DFT code, RPBE DFPT Γ-point phonons with their ground state (24 atoms, 168 k-points): 5.0 min on 16 vCPUs (Intel Xeon)", "notes_on_the_results": {"notes": ["The static permittivity is too unsure to count as a result. It rests on a polar vibration so soft, at 24 cm⁻¹, that a small error in the forces would change it by more than a fifth."]}}], "GGAs with dispersion forces": [{"method": "PBE+D3", "program": "our DFT code", "structure_from": "PBE+D3", "calculation": "the dielectric response", "qualified_as": {"refractive index": "of the electrons alone, at long wavelengths", "birefringence": "of the electrons alone, at long wavelengths; in size"}, "values": {"static permittivity": 66.1, "electronic permittivity": 6.22, "refractive index": 2.49, "birefringence": 0.0689}, "details": {"static permittivity": "a mean over directions, with 29.1 along a, 39.6 along b and 130 along c of the calculated Pna2_1 cell", "electronic permittivity": "a mean over directions, with 6.19 along a, 6.07 along b and 6.41 along c of the calculated Pna2_1 cell", "refractive index": "a mean over directions, with 2.49 along a, 2.46 along b and 2.53 along c of the calculated Pna2_1 cell"}, "vCPU_hours": 3.3, "longest_run": "Our DFT code, PBE+D3 DFPT Γ-point phonons, permittivity and Born charges with their ground state (24 atoms, 48 k-points, 256-point k-mesh for the field's response in a reduced basis): 12 min on 16 vCPUs (Intel Xeon)"}, {"method": "revPBE+D3", "program": "our DFT code", "structure_from": "revPBE+D3", "calculation": "the dielectric response", "qualified_as": {"refractive index": "of the electrons alone, at long wavelengths", "birefringence": "of the electrons alone, at long wavelengths; in size"}, "values": {"static permittivity": 63.4, "electronic permittivity": 6.24, "refractive index": 2.5, "birefringence": 0.0798}, "details": {"static permittivity": "a mean over directions, with 28.8 along a, 42.1 along b and 119 along c of the calculated Pna2_1 cell", "electronic permittivity": "a mean over directions, with 6.16 along a, 6.07 along b and 6.47 along c of the calculated Pna2_1 cell", "refractive index": "a mean over directions, with 2.48 along a, 2.46 along b and 2.54 along c of the calculated Pna2_1 cell"}, "vCPU_hours": 1.3, "longest_run": "Our DFT code, revPBE+D3 DFPT Γ-point phonons with their ground state (24 atoms, 192 k-points): 3.2 min on 16 vCPUs (Intel Xeon)"}], "meta-GGAs": [{"method": "r²SCAN", "program": "VASP 6.6.1", "structure_from": "r²SCAN", "calculation": "the dielectric response", "qualified_as": {"static permittivity": "with our DFT code's ε∞"}, "notes": ["The repeat took the electronic permittivity from our DFT code, so it doesn't test that."], "values": {"static permittivity": 62.6}, "details": {"static permittivity": "a mean over directions, with 27.9 along a, 38.5 along b and 121 along c of the calculated Pna2_1 cell"}}, {"method": "r²SCAN", "program": "our DFT code", "structure_from": "r²SCAN", "calculation": "the dielectric response", "qualified_as": {"refractive index": "of the electrons alone, at long wavelengths", "birefringence": "of the electrons alone, at long wavelengths; in size"}, "values": {"static permittivity": 65.0, "electronic permittivity": 5.63, "refractive index": 2.37, "birefringence": 0.0374}, "details": {"static permittivity": "a mean over directions, with 28.2 along a, 39.3 along b and 127 along c of the calculated Pna2_1 cell", "electronic permittivity": "a mean over directions, with 5.66 along a, 5.52 along b and 5.7 along c of the calculated Pna2_1 cell", "refractive index": "a mean over directions, with 2.38 along a, 2.35 along b and 2.39 along c of the calculated Pna2_1 cell"}, "vCPU_hours": 2.8, "longest_run": "Our DFT code, r²SCAN DFPT Γ-point phonons with their ground state (24 atoms, 120 k-points): 7.3 min on 16 vCPUs (Intel Xeon)"}, {"method": "r²SCAN", "program": "our DFT code", "structure_from": "r²SCAN+rVV10", "calculation": "the dielectric response", "qualified_as": {"refractive index": "of the electrons alone, at long wavelengths", "birefringence": "of the electrons alone, at long wavelengths; in size"}, "values": {"electronic permittivity": 5.76, "refractive index": 2.4, "birefringence": 0.0545}, "details": {"electronic permittivity": "a mean over directions, with 5.77 along a, 5.62 along b and 5.88 along c of the calculated Pna2_1 cell", "refractive index": "a mean over directions, with 2.4 along a, 2.37 along b and 2.43 along c of the calculated Pna2_1 cell"}, "vCPU_hours": 1.8, "longest_run": "Our DFT code, r²SCAN+rVV10 finite-difference Γ-point phonons with their ground state (24 atoms, 48 k-points): 5.8 min on 16 vCPUs (Intel Xeon)", "time_is_shared_with": ["r²SCAN+rVV10"]}, {"method": "r²SCAN", "program": "our DFT code", "structure_from": "r²SCAN+D4", "calculation": "the dielectric response", "qualified_as": {"refractive index": "of the electrons alone, at long wavelengths", "birefringence": "of the electrons alone, at long wavelengths; in size"}, "values": {"electronic permittivity": 5.7, "refractive index": 2.39, "birefringence": 0.0479}, "details": {"electronic permittivity": "a mean over directions, with 5.72 along a, 5.58 along b and 5.81 along c of the calculated Pna2_1 cell", "refractive index": "a mean over directions, with 2.39 along a, 2.36 along b and 2.41 along c of the calculated Pna2_1 cell"}, "vCPU_hours": 1.9, "longest_run": "Our DFT code, r²SCAN+D4 finite-difference Γ-point phonons with their ground state (24 atoms, 36 k-points): 6.3 min on 16 vCPUs (Intel Xeon)", "time_is_shared_with": ["r²SCAN+D4"]}, {"method": "r²SCAN+D3", "program": "our DFT code", "structure_from": "r²SCAN+D3", "calculation": "the dielectric response", "qualified_as": {"refractive index": "of the electrons alone, at long wavelengths", "birefringence": "of the electrons alone, at long wavelengths; in size"}, "values": {"static permittivity": 63.4, "electronic permittivity": 5.73, "refractive index": 2.39, "birefringence": 0.0521}, "details": {"static permittivity": "a mean over directions, with 29.1 along a, 43.6 along b and 118 along c of the calculated Pna2_1 cell", "electronic permittivity": "a mean over directions, with 5.74 along a, 5.6 along b and 5.85 along c of the calculated Pna2_1 cell", "refractive index": "a mean over directions, with 2.4 along a, 2.37 along b and 2.42 along c of the calculated Pna2_1 cell"}, "vCPU_hours": 2.0, "longest_run": "Our DFT code, r²SCAN+D3 DFPT Γ-point phonons with their ground state (24 atoms, 120 k-points): 5.2 min on 16 vCPUs (AMD EPYC)"}, {"method": "r²SCAN+D4", "program": "our DFT code", "structure_from": "r²SCAN+D4", "calculation": "the dielectric response", "values": {"static permittivity": 64.6}, "details": {"static permittivity": "a mean over directions, with 28.9 along a, 42.4 along b and 123 along c of the calculated Pna2_1 cell"}, "vCPU_hours": 1.9, "longest_run": "Our DFT code, r²SCAN+D4 finite-difference Γ-point phonons with their ground state (24 atoms, 36 k-points): 6.3 min on 16 vCPUs (Intel Xeon)", "time_is_shared_with": ["r²SCAN"]}, {"method": "r²SCAN+rVV10", "program": "our DFT code", "structure_from": "r²SCAN+rVV10", "calculation": "the dielectric response", "values": {"static permittivity": 62.7}, "details": {"static permittivity": "a mean over directions, with 29.4 along a, 44.4 along b and 114 along c of the calculated Pna2_1 cell"}, "vCPU_hours": 1.8, "longest_run": "Our DFT code, r²SCAN+rVV10 finite-difference Γ-point phonons with their ground state (24 atoms, 48 k-points): 5.8 min on 16 vCPUs (Intel Xeon)", "time_is_shared_with": ["r²SCAN"]}], "hybrid functionals": [{"method": "B3LYP", "program": "our DFT code", "structure_from": "B3LYP", "calculation": "the dielectric response", "qualified_as": {"refractive index": "of the electrons alone, at long wavelengths", "birefringence": "of the electrons alone, at long wavelengths; in size"}, "caution": "Some of these results are doubtful; see the notes after them.", "values": {"electronic permittivity": 4.91, "refractive index": 2.21, "birefringence": 0.0648}, "details": {"electronic permittivity": "a mean over directions, with 5.08 along a, 4.79 along b and 4.85 along c of the calculated Pnna cell", "refractive index": "a mean over directions, with 2.25 along a, 2.19 along b and 2.2 along c of the calculated Pnna cell"}, "vCPU_hours": 20, "longest_run": "Our DFT code, B3LYP DFPT Γ-point phonons with their ground state (24 atoms, 18 k-points): 33 min on 32 vCPUs (Intel Xeon)", "notes_on_the_results": {"notes": ["The static permittivity is too unsure to count as a result. A polar vibration, at 17 cm⁻¹, is too near zero to tell whether the crystal would distort, since for such a vibration a real frequency under 22 cm⁻¹ can't be told from an imaginary one."]}}, {"method": "HSE06", "program": "our DFT code", "structure_from": "HSE06", "calculation": "the dielectric response", "qualified_as": {"refractive index": "of the electrons alone, at long wavelengths", "birefringence": "of the electrons alone, at long wavelengths; in size"}, "caution": "Some of these results are doubtful; see the notes after them.", "values": {"electronic permittivity": 5.06, "refractive index": 2.25, "birefringence": 0.0444}, "details": {"electronic permittivity": "a mean over directions, with 5.19 along a, 4.98 along b and 5.01 along c of the calculated Pna2_1 cell", "refractive index": "a mean over directions, with 2.28 along a, 2.23 along b and 2.24 along c of the calculated Pna2_1 cell"}, "vCPU_hours": 6.0, "longest_run": "Our DFT code, HSE06 DFPT Γ-point phonons with their ground state (24 atoms, 18 k-points): 11 min on 16 vCPUs (AMD EPYC)", "notes_on_the_results": {"notes": ["The static permittivity is too unsure to count as a result. It rests on a polar vibration so soft, at 31 cm⁻¹, that a small error in the forces would change it by more than a fifth."]}}, {"method": "HSE06+D3", "program": "our DFT code", "structure_from": "HSE06+D3", "calculation": "the dielectric response", "qualified_as": {"refractive index": "of the electrons alone, at long wavelengths", "birefringence": "of the electrons alone, at long wavelengths; in size"}, "values": {"static permittivity": 62.8, "electronic permittivity": 5.32, "refractive index": 2.31, "birefringence": 0.0489}, "details": {"static permittivity": "a mean over directions, with 27.4 along a, 39.5 along b and 121 along c of the calculated Pna2_1 cell", "electronic permittivity": "a mean over directions, with 5.36 along a, 5.19 along b and 5.41 along c of the calculated Pna2_1 cell", "refractive index": "a mean over directions, with 2.31 along a, 2.28 along b and 2.33 along c of the calculated Pna2_1 cell"}, "vCPU_hours": 13, "longest_run": "Our DFT code, HSE06 DFPT permittivity and Born charges with their ground state (24 atoms, 8 k-points): 16 min on 16 vCPUs (AMD EPYC)"}, {"method": "HSEsol", "program": "our DFT code", "structure_from": "HSEsol", "calculation": "the dielectric response", "qualified_as": {"refractive index": "of the electrons alone, at long wavelengths", "birefringence": "of the electrons alone, at long wavelengths; in size"}, "caution": "Some of these results are doubtful; see the notes after them.", "values": {"static permittivity": 66.4, "electronic permittivity": 5.31, "refractive index": 2.3, "birefringence": 0.0427}, "details": {"static permittivity": "a mean over directions, with 27.5 along a, 36.6 along b and 135 along c of the calculated Pna2_1 cell", "electronic permittivity": "a mean over directions, with 5.39 along a, 5.19 along b and 5.35 along c of the calculated Pna2_1 cell", "refractive index": "a mean over directions, with 2.32 along a, 2.28 along b and 2.31 along c of the calculated Pna2_1 cell"}, "vCPU_hours": 20, "longest_run": "Our DFT code, HSEsol DFPT Γ-point phonons with their ground state (24 atoms, 18 k-points): 57 min on 16 vCPUs (AMD EPYC)"}, {"method": "PBE0", "program": "our DFT code", "structure_from": "PBE0", "calculation": "the dielectric response", "qualified_as": {"refractive index": "of the electrons alone, at long wavelengths", "birefringence": "of the electrons alone, at long wavelengths; in size"}, "caution": "Some of these results are doubtful; see the notes after them.", "values": {"static permittivity": 78.3, "electronic permittivity": 5.03, "refractive index": 2.24, "birefringence": 0.0414}, "details": {"static permittivity": "a mean over directions, with 25.2 along a, 30.5 along b and 179 along c of the calculated Pna2_1 cell", "electronic permittivity": "a mean over directions, with 5.15 along a, 4.96 along b and 4.99 along c of the calculated Pna2_1 cell", "refractive index": "a mean over directions, with 2.27 along a, 2.23 along b and 2.23 along c of the calculated Pna2_1 cell"}, "vCPU_hours": 16, "longest_run": "Our DFT code, PBE0 DFPT Γ-point phonons with their ground state (24 atoms, 18 k-points): 52 min on 16 vCPUs (Intel Xeon)"}, {"method": "r²SCAN0", "program": "our DFT code", "structure_from": "r²SCAN0", "calculation": "the dielectric response", "qualified_as": {"refractive index": "of the electrons alone, at long wavelengths", "birefringence": "of the electrons alone, at long wavelengths; in size"}, "caution": "Some of these results are doubtful; see the notes after them.", "values": {"static permittivity": 57.4, "electronic permittivity": 4.93, "refractive index": 2.22, "birefringence": 0.0393}, "details": {"static permittivity": "a mean over directions, with 25.7 along a, 35.1 along b and 111 along c of the calculated Pna2_1 cell", "electronic permittivity": "a mean over directions, with 5.02 along a, 4.84 along b and 4.94 along c of the calculated Pna2_1 cell", "refractive index": "a mean over directions, with 2.24 along a, 2.2 along b and 2.22 along c of the calculated Pna2_1 cell"}, "vCPU_hours": 16, "longest_run": "Our DFT code, r²SCAN0 DFPT Γ-point phonons with their ground state (24 atoms, 18 k-points): 42 min on 16 vCPUs (AMD EPYC)"}, {"method": "r²SCANh", "program": "our DFT code", "structure_from": "r²SCANh", "calculation": "the dielectric response", "qualified_as": {"refractive index": "of the electrons alone, at long wavelengths", "birefringence": "of the electrons alone, at long wavelengths; in size"}, "caution": "Some of these results are doubtful; see the notes after them.", "values": {"static permittivity": 61.7, "electronic permittivity": 5.27, "refractive index": 2.3, "birefringence": 0.0326}, "details": {"static permittivity": "a mean over directions, with 26.8 along a, 36.8 along b and 121 along c of the calculated Pna2_1 cell", "electronic permittivity": "a mean over directions, with 5.32 along a, 5.18 along b and 5.31 along c of the calculated Pna2_1 cell", "refractive index": "a mean over directions, with 2.31 along a, 2.27 along b and 2.3 along c of the calculated Pna2_1 cell"}, "vCPU_hours": 17, "longest_run": "Our DFT code, r²SCANh DFPT Γ-point phonons with their ground state (24 atoms, 18 k-points): 51 min on 16 vCPUs (AMD EPYC)"}]}, "notes_on_the_results": {"notes_on_several_methods": [{"methods": ["BLYP", "revPBE", "RPBE", "B3LYP"], "note": "Its relaxed structure has space group Pnna."}, {"methods": ["B3LYP", "HSE06", "HSEsol", "PBE0", "r²SCAN0", "r²SCANh"], "note": "The field's k-mesh was a little too coarse. So the response is corrected by two thirds of the change that r²SCAN shows from that mesh to a converged one, since HSE06's electronic permittivity changed by about that share in our tests."}]}}